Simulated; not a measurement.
{"formula": "LiNbOsAl", "space_group": "F-43m", "property": "Bader charges", "method": {"name": "r²SCAN, with Bader's analysis of the density", "program": "our DFT code", "known_error": "In our tests on over 100 crystals, our DFT code's and VASP's mean charges of an element differed by 0.01 e in the median, and by about 0.3 e at most, in perchlorates, where our DFT code's match a calculation with all the electrons."}, "notes": ["A Bader charge is not an oxidation state: in a salt it's usually smaller, and in an alloy it also counts how the atoms share the space.", "Our own script averages the atoms' charges, and gives any maximum of the density on a bond between two like atoms of a non-metal or metalloid to those atoms.", "Electrons between the atoms, as in an electride, count as an atom's unless the density has a maximum there.", "The values leave out spin–orbit coupling."], "structure": {"cell": {"a": 6.152}, "sites": [["Li", "4a", 0, 0, 0], ["Nb", "4c", 0.25, 0.25, 0.25], ["Os", "4b", 0.5, 0.5, 0.5], ["Al", "4d", 0.75, 0.75, 0.75]], "relaxed_in": "r²SCAN", "starting_structure": "a calculated one from the Open Quantum Materials Database"}, "values": {"mean_charges_e": {"Li": 0.82, "Nb": 0.98, "Os": -3.36, "Al": 1.56}, "mean_basin_volumes_Å3": {"Li": 3.0, "Nb": 15.4, "Os": 31.6, "Al": 8.2}}, "ground_state": {"method": "r²SCAN", "program": "our DFT code", "energy_above_hull_meV_per_atom": 0, "magnetic_order": "none"}, "run_times": {"this_property": ["Our DFT code, r²SCAN single point with Bader charges (4 atoms, 15×15×15 k-mesh): 14 s on 4 vCPUs (Intel Xeon)."]}}